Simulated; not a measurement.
{"formula": "CuI", "space_group": "F-43m", "property": "relaxed structure and ground state", "method": {"name": "rVV10", "program": "VASP 6.6.1", "in_general": "The crystal is relaxed with density functional theory in VASP, a plane-wave PAW code, using rVV10, a nonlocal van der Waals functional, with spin. DFT starts from a learned potential's guess (PET-MAD or PET-OMat) where that lies near the starting structure, and from the starting structure too where the guess goes far. A few collinear magnetic orders are tried wherever a moment survives, and the relaxation keeps the starting symmetry unless such an order lowers it. All this is at 0 K, for perfectly ordered crystals, without zero-point energy, spin–orbit coupling or a Hubbard U. VASP gives the energies, forces and stresses, and our own optimiser moves the atoms and the cell, with the stress corrected for the finite cutoff.", "caveats": ["Spin–orbit coupling, which is left out, may narrow this gap. In our tests on 207 iodides, pooled over methods from PBE and r²SCAN to hybrids and G₀W₀, it took 0.2 eV off the gap in the median, and up to 0.5."]}, "values": {"volume_Å3_per_atom": 28.37, "density_g_per_cm3": 5.57, "formation_energy_eV_per_atom": -0.121, "band_gap_eV": 0.87, "least_direct_gap_eV": 0.87, "magnetic_order": "none"}, "structure": {"cell": {"a": 6.1}, "sites": [["Cu", "4a", 0, 0, 0], ["I", "4c", 0.25, 0.25, 0.25]], "relaxed_in": "rVV10", "starting_structure": "a measured one from the Crystallography Open Database", "before_relaxation": {"space_group": "F-43m", "cell": {"a": 6.054}, "sites": [["Cu", "4a", 0, 0, 0], ["I", "4c", 0.25, 0.25, 0.25]]}}, "measured": ["Measured at an unlisted temperature: a = 6.054 Å (Hull and Keen, Physical Review B, 1994; COD 9013920). The relaxed volume is 2.3% larger."], "notes_on_the_results": {"notes": ["Relaxed CuI: space group F-43m, 2 atoms in the primitive cell, 28.37 Å³ per atom, 5.57 g/cm³", "Neighbours: Cu has 4 I at 2.64 Å [CuI₄ tetrahedron]. I has 4 Cu at 2.64 Å.", "Formation energy: −0.121 eV per atom, from fcc Cu (space group Fm-3m) and solid I₂ (space group Cmce).", "Magnetism: no moments. No lower state came from starting with parallel or opposed spins.", "Band gap (rVV10): 0.87 eV, direct, at Γ. Spin–orbit coupling, which is left out, may narrow this gap. In our tests on 207 iodides, pooled over methods from PBE and r²SCAN to hybrids and G₀W₀, it took 0.2 eV off the gap in the median, and up to 0.5."]}, "run_times": {"this_calculation": ["VASP, rVV10 single point, 5 runs: from 8 s (2 atoms, 6×6×6 k-mesh, light settings) to 24 s (4 atoms, 108 k-points, spin-polarised, light settings) on 16 vCPUs (AMD EPYC), summing to 70 s.", "The learned potential PET-OMat, finite-difference Hessian to precondition DFT's relaxation (2 atoms): 10 s on 4 vCPUs (AMD EPYC).", "VASP, rVV10 relaxation (2 atoms, 6×6×6 k-mesh, 3 steps): 20 s on 16 vCPUs (AMD EPYC).", "VASP, rVV10 single point with band energies (2 atoms, 7×7×7 k-mesh, bands at 85 k-points): 15 s on 16 vCPUs (AMD EPYC).", "Together these used 29 vCPU-minutes."]}}